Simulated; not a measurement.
{"formula": "Gd3NbO7", "space_group": "Pnma", "property": "effective masses", "method": {"name": "r²SCAN without spin–orbit coupling or phonons, as the bare bands' conductivity masses, averaged over each edge's carriers at 300 K", "program": "The DFT code and BoltzTraP2 26.3.1", "known_error": "We have no test on magnets, whose masses depend strongly on the functional."}, "notes": ["A carrier's mass is the harmonic mean over directions.", "The distance to the next band is the least at one k-point, among the states within 0.1 eV of the edge.", "Spin–orbit coupling on its heavy atoms can change the masses markedly.", "The moments are held in their order, which a real crystal may have lost at 300 K. Another order, even of nearly the same energy, can halve or double a heavy mass.", "The remaining notes are on the crystal's structure and ground state.", "In a wide-gap oxide of Ti, V, Nb, Ta, Mo or W, the gap in r²SCAN is typically 0 to 15% below the measured edge of absorption, by our tests.", "r²SCAN can choose the wrong magnetic order, or give one to a crystal that really has none."], "caution": "The crystal's structure or ground state is in some doubt; see the notes after the results.", "values": {"electron_mass_mₑ": 2.3, "electron_masses_by_direction_mₑ": {"along a": 0.91, "along b": 7.0, "along c": 30}, "electron_density_of_states_mass_mₑ": 4.8, "effective_density_of_conduction_states_at_300_K_per_cm3": 2.7e+20, "conduction_bottom_at": "Γ", "distance_to_the_next_conduction_band_of_its_spin_eV": 0.0, "hole_mass_mₑ": 2.6, "hole_masses_by_direction_mₑ": {"along b": 1.3, "along c": 4.9, "along a": 6.3}, "hole_density_of_states_mass_mₑ": 3.1, "effective_density_of_valence_states_at_300_K_per_cm3": 1.3e+20, "valence_top_at": "Γ", "distance_to_the_next_valence_band_of_its_spin_eV": 0.09}, "structure": {"cell": {"a": 7.479, "b": 10.679, "c": 7.543}, "sites": [["Gd", "4c", 0.0138, 0.25, 0.2066], ["Gd", "8d", 0.2495, 0.5227, 0.0399], ["Nb", "4c", 0.0037, 0.25, 0.7471], ["O", "4c", 0.2479, 0.25, 0.6652], ["O", "8d", 0.0376, 0.126, 0.9521], ["O", "8d", 0.0431, 0.6121, 0.4087], ["O", "8d", 0.2428, 0.6169, 0.7706]], "relaxed_in": "r²SCAN", "starting_structure": "a calculated one from the Materials Project"}, "ground_state": {"method": "r²SCAN", "program": "dft", "energy_above_hull_meV_per_atom": 6, "magnetic_order": "antiferromagnetic", "kind_of_order_is_decided_in_this_method": false}, "notes_on_the_results": {"notes": ["The remaining notes are on the crystal's structure and ground state.", "The crystal lies 6 meV per atom above another structure of this formula, one from the Materials Project in space group C222_1.", "The magnetic order is undecided, since the lowest states are too close to rank with confidence.", "The gap depends on the order: in r²SCAN and on the same k-points, another state, with a net moment of 7.0 μB per formula unit, has a gap that is 0.12 eV narrower."]}, "run_times": {"this_property": ["r²SCAN single point with band energies, 9 runs (44 atoms, 72 k-points, spin-polarised): from 71 s (bands at 36 k-points) to 5.2 min (bands at 160 k-points) on 16 vCPUs, summing to 25 min.", "BoltzTraP2, band interpolation and Boltzmann transport (44 atoms, 20 bands, 489 irreducible k-points): 7 s on 4 vCPUs (AMD EPYC).", "Together these used 6.7 vCPU-hours."]}}